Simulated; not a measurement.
{"material": "amorphous Ge₂₈Sb₇Si₆Te₅₉", "nominal_atomic_percent": {"Ge": 28.0, "Sb": 7.0, "Si": 6.0, "Te": 59.0}, "how_its_cells_were_made": "A learned potential (a NEP) cooled 6 melts of about 100 atoms (starting temperature 1200 K) at 0.7 K/ps, under 0.3 GPa, and another, PET-MAD, annealed them. VASP, in r²SCAN+rVV10 without spin, then relaxed each glass's atoms and volume at 0 K. The melts were cooled under a load, which was chosen to bring six trial glasses near their measured densities. So fast a quench leaves more disorder than a real glass has, and the composition may really crystallise or unmix.", "cells": 6, "density": {"method": "The volume that VASP's r²SCAN+rVV10 gave after the learned potential's quench.", "known_error": "It was about 4% under the measured density in 32 chalcogenide glasses and films.", "g_per_cm3": 5.34}, "thermal_conductivity": {"method": "Calculated by the harmonic theory of Allen and Feldman, in r²SCAN+rVV10 without spin, by our plane-wave PAW DFT code. That relaxed each cell's atoms again at its volume, to 0.003 eV/Å, and found its force constants by perturbation theory, at 300 eV and Γ. They were interpolated to 4×4×4 wavevectors, with the long-ranged forces of the Born charges. Those forces are left out in cells 1, 2, 4 and 6, where the filled and empty levels at that k-point, which may be a defect's, lie within 0.5 eV, and the levels there are smeared by 0.05 eV. A mode's diffusivity sums its couplings to the others by the heat flux, and we gave that sum's delta function a Gaussian's standard deviation of 0.3 to 0.32 meV, which is four spacings of the lower half of the modes. The modes have Bose–Einstein statistics, and the structure is frozen at every temperature. Anharmonicity, the long free paths of sound waves, any electrons' heat and a film's interfaces are left out.", "known_error": "It usually reads low, and it failed its check on changes. For about 35 chalcogenide glasses and films at room temperature, it gave a median of about 0.75 of the measured value, and 0.6 to 1.15 for eight in ten. Most bulk selenides read about 0.7, as did Ge₂Sb₂Te₅, the best-measured film, while one laboratory's films and two Te-rich glasses mostly read high. It followed the changes among bulk Ge–Ga–Se glasses, but among like tellurides it did worse than assuming none. Other temperatures are unchecked, and many such glasses soften or crystallise below 600 K.", "numerical_tests": "In tests on about ten chalcogenide cells, another k-point moved the value at 300 K by up to 4%, and the recommended 500 eV by about 1% at most. Leaving out the Born charges' forces lowered it by 2 to 6%. VASP's force constants, with our own sum, gave 7% more in one cell. Twice the atoms moved GeSe₂'s by −1 ± 3%.", "at_300_k_w_per_m_k": 0.142, "its_standard_error_over_the_cells": 0.003, "by_cell_at_300_k_w_per_m_k": {"1": 0.139, "2": 0.138, "3": 0.153, "4": 0.145, "5": 0.139, "6": 0.136}, "thermal_diffusivity_at_300_k_mm2_per_s": 0.117, "by_temperature_w_per_m_k": {"100 K": 0.133, "150 K": 0.138, "200 K": 0.14, "250 K": 0.141, "300 K": 0.142, "400 K": 0.142, "500 K": 0.143, "600 K": 0.143}}, "minimum_thermal_conductivity": {"method": "Cahill and Pohl's formula, for comparison, with the speeds of sound from Voigt's averages of VASP's r²SCAN+rVV10 elastic constants. For those a learned potential proposed how the ions follow a strain.", "known_error": "It reads high. For about 35 chalcogenides, the value at 300 K was a median 1.3 times the measured one, and 1.1 to 2.1 for eight in ten. Such cells' Young's moduli average about 14% under the measured ones, so the speeds are probably a little low.", "longitudinal_and_transverse_speeds_km_per_s": [2.36, 1.29], "at_300_k_w_per_m_k": 0.26, "at_high_temperature_w_per_m_k": 0.27}, "thermodynamics": {"method": "Our harmonic sums over the same r²SCAN+rVV10 modes of our DFT code, at constant volume.", "known_error": "They weren't checked against measurements. They leave out anharmonicity, expansion, the glass transition and the configurational entropy.", "heat_capacity_j_per_g_k": {"100 K": 0.183, "150 K": 0.207, "200 K": 0.218, "250 K": 0.224, "300 K": 0.227, "400 K": 0.231, "500 K": 0.232, "600 K": 0.233}, "vibrational_entropy_at_300_k_j_per_k_and_mole_of_atoms": 45.9, "zero_point_energy_mev_per_atom": 21.8}, "vibrations": {"method": "Our sums over the same harmonic r²SCAN+rVV10 modes and Allen–Feldman diffusivities of our DFT code, with the cells pooled. A participation ratio is 1 where all atoms share a mode's energy equally.", "known_error": "They weren't checked against measurements. In four cells of various glasses, VASP's wavenumbers agreed within about 5 cm⁻¹ (root mean square). So small a cell describes the lowest band poorly, and overstates a localised mode's participation ratio.", "columns": ["per cent of the modes", "their mean diffusivity in mm²/s", "per cent of the conductivity at 300 K", "their mean participation ratio at Γ", "per cent of the infrared intensity at Γ, by the Born charges of cells 3 and 5"], "by_wavenumber_per_cm": {"0 to 50": [20.5, 0.29, 52.7, 0.44, 6.3], "50 to 100": [32.5, 0.132, 37.8, 0.42, 19.5], "100 to 150": [17.2, 0.039, 5.8, 0.19, 29.1], "150 to 200": [16.2, 0.024, 3.3, 0.13, 20.6], "200 to 250": [7.3, 0.007, 0.4, 0.04, 7.3], "250 to 300": [0.5, 0.001, 0.0, 0.02, 1.3], "300 to 350": [3.0, 0.002, 0.0, 0.02, 9.1], "350 to 400": [2.5, 0.002, 0.0, 0.02, 5.7], "400 to 450": [0.1, 0.001, 0.0, 0.01, 1.0], "450 to 500": [0.1, 0.0, 0.0, 0.02, 0.1]}}, "run_times": ["r²SCAN+rVV10 relaxation, perturbation theory and Allen–Feldman sums in our DFT code, 4 runs (96 to 102 atoms): 1,297 to 3,123 s each on 16 vCPUs (AMD EPYC).", "r²SCAN+rVV10 relaxation, perturbation theory with a field and Allen–Feldman sums in our DFT code, 2 runs (98 atoms): 1,042 to 1,275 s each on 16 vCPUs (AMD EPYC)."]}